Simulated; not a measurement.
{"formula": "Hf2ON2", "space_group": "P1", "property": "elastic stiffness", "method": {"name": "r²SCAN, from the stresses under strains of about 1% with the atoms relaxed, at 0 K", "program": "dft", "known_error": "In our tests of r²SCAN on semiconductors and insulators without moments, the bulk modulus was typically 6% from the measured one (167 crystals), and the shear modulus 4%, mostly too high (57)."}, "notes": ["The constants are the independent ones, in Voigt's notation, with x along a and y in the plane of a and b.", "The first three moduli are a polycrystal's, as Hill's means of Reuss's and Voigt's bounds, and they give the sound speeds and the Debye temperature. The hydrostatic bulk modulus is a single crystal's, in the limit of zero pressure. The minimum conductivity is Cahill's estimate of what vibrations alone would carry in the same solid fully disordered, at high temperature, and isn't the crystal's.", "An elastically stable crystal can still have unstable vibrations.", "The values leave out spin–orbit coupling.", "The remaining notes are on the crystal's structure and ground state.", "The gap in r²SCAN is typically 20 to 30% too narrow, by our tests."], "values": {"bulk_modulus_GPa": 225, "shear_modulus_GPa": 109, "young_modulus_GPa": 281, "poisson_ratio": 0.29, "elastically_stable": true, "elastic_constants_GPa": {"C11": 386, "C12": 148, "C13": 148, "C22": 372, "C23": 152, "C33": 373, "C44": 107, "C55": 104, "C66": 105, "C14": 0.4, "C15": -1.0, "C16": -0.9, "C24": -1.3, "C25": -1.9, "C26": -6.6, "C34": -0.6, "C35": -0.6, "C36": 6.8, "C45": 6.1, "C46": 0.6, "C56": 0.4}, "density_g_per_cm3": 10.5, "hydrostatic_bulk_modulus_GPa": 225, "bulk_modulus_bounds_GPa": [225, 225], "shear_modulus_bounds_GPa": [108, 109], "universal_anisotropy_index": 0.03, "bulk_over_shear_modulus": 2.07, "young_moduli_along_x_y_z_GPa": [302, 286, 287], "linear_compressibilities_along_x_y_z_per_TPa": [1.44, 1.5, 1.5], "longitudinal_sound_speed_km_per_s": 5.94, "transverse_sound_speed_km_per_s": 3.22, "mean_sound_speed_km_per_s": 3.59, "debye_temperature_K": 458, "minimum_lattice_thermal_conductivity_W_per_m_K": 1.3}, "structure": {"cell": {"a": 8.689, "b": 8.705, "c": 8.704, "alpha": 109.6, "beta": 109.45, "gamma": 109.24}, "sites": [["Hf", "1a", 0, 0, 0], ["Hf", "1a", 0.0036, 0.509, 0.5024], ["Hf", "1a", 0.0485, 0.2622, 0.7332], ["Hf", "1a", 0.2193, 0.4714, 0.1884], ["Hf", "1a", 0.2426, 0.21, 0.4716], ["Hf", "1a", 0.2614, 0.7278, 0.9696], ["Hf", "1a", 0.2842, 0.9717, 0.7633], ["Hf", "1a", 0.4716, 0.1842, 0.2251], ["Hf", "1a", 0.4976, 0.427, 0.9391], ["Hf", "1a", 0.5028, 0.9376, 0.4332], ["Hf", "1a", 0.5329, 0.755, 0.7152], ["Hf", "1a", 0.7135, 0.4679, 0.6879], ["Hf", "1a", 0.7543, 0.712, 0.4826], ["Hf", "1a", 0.7638, 0.2411, 0.983], ["Hf", "1a", 0.7929, 0.9817, 0.2628], ["Hf", "1a", 0.966, 0.6921, 0.2267], ["O", "1a", 0.2181, 0.737, 0.2147], ["O", "1a", 0.2675, 0.2728, 0.2509], ["O", "1a", 0.4764, 0.4942, 0.7071], ["O", "1a", 0.5198, 0.995, 0.7045], ["O", "1a", 0.7063, 0.6915, 0.2039], ["O", "1a", 0.7351, 0.9845, 0.0087], ["O", "1a", 0.7841, 0.9939, 0.5165], ["O", "1a", 0.9798, 0.4867, 0.7519], ["N", "1a", 0.0088, 0.2545, 0.4631], ["N", "1a", 0.023, 0.7732, 0.5079], ["N", "1a", 0.0232, 0.9498, 0.2317], ["N", "1a", 0.2067, 0.9504, 0.9643], ["N", "1a", 0.2442, 0.1803, 0.7019], ["N", "1a", 0.2885, 0.71, 0.7361], ["N", "1a", 0.2988, 0.4987, 0.9874], ["N", "1a", 0.4777, 0.6789, 0.4401], ["N", "1a", 0.4879, 0.1847, 0.4888], ["N", "1a", 0.5248, 0.9567, 0.2013], ["N", "1a", 0.5279, 0.2348, 0.0209], ["N", "1a", 0.7202, 0.4496, 0.4306], ["N", "1a", 0.7634, 0.4649, 0.9413], ["N", "1a", 0.7921, 0.7531, 0.7483], ["N", "1a", 0.9758, 0.2032, 0.9232], ["N", "1a", 0.9959, 0.4529, 0.2464]], "relaxed_in": "r²SCAN", "starting_structure": "a calculated one from the Materials Project"}, "ground_state": {"method": "r²SCAN", "program": "dft", "energy_above_hull_meV_per_atom": 0, "magnetic_order": "none"}, "run_times": {"this_property": ["r²SCAN relaxation in a fixed cell for the elastic constants, 13 runs (40 atoms, 48 k-points): from 56 s (3 steps) to 4.8 min (5 steps) on 16 vCPUs, summing to 39 min."]}}